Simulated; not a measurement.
{"material": "amorphous SiO₂/largely crystalline HfO₂ with an oxide layer of 75% W and 25% Pb", "family": "dipole layers between amorphous silica and largely crystalline hafnia", "design": {"dopant": "Pb", "codopant": "W", "share": 75}, "added_cations_1e14_per_cm2": {"Pb": 1.81, "W": 5.44}, "method": "Learned potentials made this structure. NEP89 quenched the two films, and PET-MAD relaxed them, and then, with every mass set to 25 u, melted the middle of the stack at 5000 K, held it at 3200 K for 4.5 ps, cooled it to 1400 K in 9 ps and then to 100 K, and relaxed it. r²SCAN at 500 eV (PAW, Γ point, dipole correction) then relaxed it for up to 12 steps, towards 0.12 eV/Å. Atoms tagged 0 stayed where the potentials put them, and those tagged 2 moved as one body. The undoped stacks' and crystalline oxides' values were calculated beforehand in the DFT code, with the same PAW files. A threshold shift is the vacuum step of a blank, which is the same stack with a layer of HfO₂, less this stack's.", "check_against_measurements": "This method missed its check: for six elements, differences between mean shifts were 0.32 V off, where 0.25 was allowed and predicting no change gives 0.44. That supports a large change's direction, and not its size. The other quantities are unchecked. No measured shift was compared for Pb. No measured shift was compared for W.", "limits": "There is no silicon channel, gate metal or fixed charge, and the layer was put at the interface by hand. The potentials have no explicit long-range electrostatics. PET-MAD's energies favour large dipoles more than r²SCAN's do, so it probably exaggerates differences between layers. The slab's free faces can set its gap. The melt's height is fixed by an assumed volume for each oxide, which the added thickness mostly repeats.", "note": "This is one small glass. Its step scatters from glass to glass by 0.6 to 1.2 V, depending on the layer, so only the mean of many is a prediction. A state's shares are as the DFT code divides it among the atoms, and another division would give other shares.", "zero_of_the_shifts": "The blank only adds HfO₂ to HfO₂, which should shift nothing, yet its vacuum step lies 0.26 ± 0.05 V from that of the stack with no layer, for an unknown cause. So the zero of these shifts is unsure by about that much, and those from the blank were mostly more negative than the measured ones.", "threshold_shift_of_all_cells_V": {"mean": -0.523, "standard_error": 0.065, "cells": 128, "mean_from_the_stack_with_no_layer": -0.258}, "r2SCAN": {"vacuum_step_hafnia_less_silica_eV": -1.302, "slab_gap_eV": 3.108, "highest_filled_state_shares": {"Si": 0.0, "O": 0.92, "Hf": 0.04, "Pb": 0.03, "W": 0.01}, "lowest_empty_state_shares": {"Si": 0.0, "O": 0.41, "Hf": 0.04, "Pb": 0.0, "W": 0.55}, "threshold_shift_V": -0.102, "largest_force_left_eV_per_angstrom": 0.111, "dopants": {"Pb": {"effective_coordination_number": 4.41, "oxygen_bond_angstrom": 2.494, "share_of_its_oxygens_on_Si": 0.0, "share_of_its_oxygens_on_Hf": 0.73}, "W": {"effective_coordination_number": 4.41, "oxygen_bond_angstrom": 1.827, "share_of_its_oxygens_on_Si": 0.08, "share_of_its_oxygens_on_Hf": 0.54}}, "Si_O_Si_bridges": 46, "oxygens_on_one_Si": 4, "O_O_bonds": 0}, "structure_from_the_learned_potentials": {"cell_angstrom": [10.5, 10.5, 30.0], "elements": "Si O Si O O Si Si O Si O O O O Si O Si O O O O Si O Si O O Si Si Si O O O O Si O O Si O O O Si O O O Si O Si O O O O O O O Si Si O O O O O O O Si Si Si O Si O O Si O O O Hf O O O Hf Hf O Hf O O O O O O O O O O Hf O O O Hf O O O Hf O O O O O Hf O O O Hf O Hf O Hf Hf O Hf O O O O O Hf Hf O Hf Hf O O O Hf O Hf Hf O O Hf O O O Hf O Hf Hf O O Pb O Pb O O O O O O W O O W O O W O O W O O W O O O W", "tags": "0000110001101111111110100001111010101101010011010100110011100000000011001221112122121221222111111121221122212212212212111222111122122112212221111111111111111111111111111111", "positions_angstrom": [[4.75, 7.036, 8.388], [2.42, 5.132, 5.642], [0.911, 1.338, 5.907], [9.968, 1.146, 5.138], [8.222, 0.616, 11.824], [7.305, 5.642, 9.0], [4.015, 5.354, 6.02], [6.361, 6.863, 8.598], [9.177, 10.267, 5.571], [10.066, 8.095, 9.273], [5.4, 1.048, 11.585], [8.077, 5.046, 7.741], [0.39, 1.997, 12.276], [4.048, 0.791, 10.687], [6.411, 4.562, 9.794], [0.631, 8.263, 12.166], [3.095, 4.919, 10.165], [6.254, 6.591, 14.352], [4.471, 0.926, 9.121], [2.123, 8.798, 9.085], [1.779, 4.659, 9.207], [4.184, 5.686, 7.629], [3.04, 8.456, 10.378], [8.884, 2.545, 7.853], [4.571, 6.675, 5.232], [6.017, 2.934, 5.995], [1.333, 4.062, 6.236], [6.933, 1.374, 11.159], [2.022, 7.829, 11.452], [3.724, 5.996, 12.714], [3.691, 9.759, 11.01], [9.097, 10.41, 7.211], [1.537, 2.724, 11.424], [2.568, 8.235, 5.251], [4.859, 3.898, 11.78], [8.727, 3.839, 6.88], [8.252, 8.906, 10.658], [7.005, 1.16, 9.538], [7.56, 3.459, 5.79], [9.109, 7.543, 10.437], [10.188, 4.301, 6.243], [7.26, 2.882, 11.592], [1.618, 2.688, 5.401], [0.97, 7.788, 8.604], [1.252, 6.182, 8.876], [9.224, 10.221, 10.883], [4.386, 8.223, 7.328], [2.744, 1.708, 10.959], [6.209, 0.022, 7.247], [9.711, 0.629, 9.626], [0.701, 8.116, 7.069], [10.209, 9.089, 5.051], [0.942, 3.582, 10.141], [3.461, 4.707, 11.748], [6.171, 10.5, 5.617], [0.667, 1.459, 7.507], [8.375, 6.197, 10.05], [2.276, 3.823, 12.387], [4.161, 7.409, 9.847], [5.818, 1.536, 5.156], [7.659, 10.104, 5.041], [1.819, 3.884, 7.758], [4.148, 8.184, 5.705], [5.887, 1.155, 8.357], [1.2, 8.951, 5.765], [4.926, 4.071, 5.603], [9.696, 1.158, 8.097], [5.078, 9.391, 5.116], [10.001, 7.172, 11.727], [6.374, 4.189, 11.359], [1.77, 10.483, 5.777], [5.759, 2.565, 7.566], [7.101, 7.602, 21.363], [4.305, 2.501, 24.534], [0.304, 9.504, 22.946], [5.602, 9.345, 20.064], [0.47, 2.966, 15.274], [4.419, 4.884, 21.196], [6.971, 7.75, 23.432], [8.228, 2.739, 19.975], [4.307, 5.999, 24.533], [3.162, 0.751, 24.956], [1.222, 0.873, 21.266], [5.604, 7.749, 24.904], [5.134, 2.655, 15.112], [0.307, 6.003, 22.946], [5.555, 9.503, 22.948], [9.485, 7.93, 20.478], [0.352, 4.25, 24.901], [8.081, 2.5, 23.143], [8.083, 6.001, 23.141], [0.213, 7.284, 15.321], [4.664, 3.345, 20.063], [9.344, 0.141, 20.902], [7.988, 6.118, 18.834], [0.864, 5.937, 20.726], [7.496, 0.702, 18.878], [9.422, 3.541, 17.246], [8.411, 4.251, 24.954], [8.056, 5.868, 20.748], [5.552, 2.502, 22.947], [3.163, 7.752, 24.955], [9.517, 8.485, 16.47], [4.125, 8.399, 14.301], [0.302, 2.5, 22.943], [9.556, 2.5, 24.531], [3.16, 4.251, 24.959], [4.002, 6.059, 15.86], [5.602, 4.25, 24.903], [9.559, 9.5, 24.534], [10.476, 2.084, 19.162], [9.556, 6.0, 24.531], [0.355, 0.752, 24.903], [6.08, 9.918, 17.992], [1.72, 4.251, 23.43], [2.833, 9.502, 23.144], [0.653, 9.448, 20.561], [5.555, 6.0, 22.946], [1.739, 4.09, 17.61], [9.743, 4.762, 20.901], [6.644, 4.521, 21.276], [8.413, 0.753, 24.958], [4.307, 9.501, 24.533], [6.97, 0.751, 23.433], [1.717, 7.758, 21.303], [9.458, 7.515, 18.315], [9.909, 1.933, 13.988], [4.324, 6.359, 19.95], [2.83, 2.502, 23.145], [2.834, 6.0, 23.144], [9.936, 2.012, 21.078], [5.603, 0.752, 24.905], [1.719, 0.75, 23.429], [6.246, 2.032, 19.989], [6.819, 0.736, 21.362], [8.082, 9.501, 23.15], [1.721, 7.751, 23.43], [4.99, 0.984, 18.739], [8.412, 7.748, 24.958], [0.354, 7.752, 24.902], [6.969, 4.251, 23.43], [9.314, 0.81, 17.108], [7.687, 9.389, 20.557], [3.98, 8.384, 19.719], [4.733, 8.308, 17.868], [6.996, 2.74, 17.513], [2.731, 1.607, 19.123], [1.514, 8.661, 16.23], [5.538, 6.058, 17.626], [1.642, 0.706, 17.213], [1.305, 5.535, 15.187], [10.008, 5.955, 16.856], [7.666, 8.745, 18.601], [6.277, 0.401, 16.221], [0.056, 9.721, 11.671], [8.864, 2.127, 18.209], [7.207, 4.328, 15.374], [2.28, 4.556, 21.227], [6.618, 2.135, 15.77], [0.064, 9.438, 18.563], [0.016, 0.254, 14.984], [0.448, 10.047, 16.672], [0.822, 8.205, 13.717], [9.103, 3.961, 13.566], [7.908, 5.2, 13.99], [0.721, 6.659, 18.962], [7.928, 1.822, 14.55], [4.477, 6.735, 14.285], [7.037, 5.309, 12.324], [8.966, 6.565, 14.388], [2.535, 9.704, 19.676], [0.546, 4.42, 16.425]]}, "structure_after_r2SCAN": {"cell_angstrom": [10.5, 10.5, 30.0], "elements": "Si O Si O O Si Si O Si O O O O Si O Si O O O O Si O Si O O Si Si Si O O O O Si O O Si O O O Si O O O Si O Si O O O O O O O Si Si O O O O O O O Si Si Si O Si O O Si O O O Hf O O O Hf Hf O Hf O O O O O O O O O O Hf O O O Hf O O O Hf O O O O O Hf O O O Hf O Hf O Hf Hf O Hf O O O O O Hf Hf O Hf Hf O O O Hf O Hf Hf O O Hf O O O Hf O Hf Hf O O Pb O Pb O O O O O O W O O W O O W O O W O O W O O O W", "tags": "0000110001101111111110100001111010101101010011010100110011100000000011001221112122121221222111111121221122212212212212111222111122122112212221111111111111111111111111111111", "positions_angstrom": [[4.75, 7.036, 8.388], [2.42, 5.132, 5.642], [0.911, 1.338, 5.907], [9.968, 1.146, 5.138], [8.162, 0.628, 11.819], [7.333, 5.662, 9.005], [4.015, 5.354, 6.02], [6.361, 6.863, 8.598], [9.177, 10.267, 5.571], [10.091, 8.113, 9.3], [5.375, 1.125, 11.584], [8.077, 5.046, 7.741], [0.413, 2.194, 12.43], [4.03, 0.838, 10.691], [6.458, 4.58, 9.811], [0.621, 8.368, 12.217], [3.13, 4.944, 10.155], [6.332, 6.978, 14.082], [4.461, 0.954, 9.124], [2.122, 8.802, 9.081], [1.801, 4.67, 9.21], [4.184, 5.686, 7.629], [3.029, 8.487, 10.385], [8.884, 2.545, 7.853], [4.571, 6.675, 5.232], [6.017, 2.934, 5.995], [1.333, 4.062, 6.236], [6.913, 1.427, 11.162], [2.003, 7.906, 11.489], [3.771, 6.117, 12.686], [3.688, 9.798, 10.995], [9.097, 10.41, 7.211], [1.564, 2.812, 11.493], [2.568, 8.235, 5.251], [4.909, 3.998, 11.806], [8.727, 3.839, 6.88], [8.252, 8.93, 10.655], [6.992, 1.201, 9.542], [7.56, 3.459, 5.79], [9.128, 7.58, 10.462], [10.188, 4.301, 6.243], [7.279, 2.922, 11.629], [1.618, 2.688, 5.401], [0.97, 7.788, 8.604], [1.264, 6.187, 8.874], [9.191, 10.266, 10.896], [4.386, 8.223, 7.328], [2.73, 1.754, 11.013], [6.209, 0.022, 7.247], [9.69, 0.659, 9.632], [0.701, 8.116, 7.069], [10.209, 9.089, 5.051], [0.967, 3.631, 10.184], [3.513, 4.799, 11.746], [6.171, 10.5, 5.617], [0.667, 1.459, 7.507], [8.417, 6.233, 10.034], [2.336, 3.928, 12.413], [4.152, 7.431, 9.848], [5.818, 1.536, 5.156], [7.659, 10.104, 5.041], [1.819, 3.884, 7.758], [4.148, 8.184, 5.705], [5.887, 1.155, 8.357], [1.2, 8.951, 5.765], [4.926, 4.071, 5.603], [9.696, 1.158, 8.097], [5.078, 9.391, 5.116], [9.994, 7.252, 11.789], [6.431, 4.253, 11.385], [1.77, 10.483, 5.777], [5.759, 2.565, 7.566], [6.88, 8.153, 21.606], [4.072, 3.046, 24.788], [0.072, 10.049, 23.199], [5.437, 9.92, 20.256], [0.398, 3.515, 15.529], [4.223, 5.432, 21.429], [6.738, 8.295, 23.685], [8.03, 3.298, 20.163], [4.074, 6.544, 24.786], [2.929, 1.296, 25.209], [1.0, 1.407, 21.524], [5.371, 8.294, 25.157], [5.167, 3.044, 15.075], [0.074, 6.548, 23.199], [5.322, 10.048, 23.201], [9.256, 8.476, 20.687], [0.119, 4.795, 25.154], [7.848, 3.045, 23.396], [7.85, 6.546, 23.394], [0.121, 7.771, 15.49], [4.513, 3.917, 20.283], [9.138, 0.663, 21.122], [7.763, 6.683, 19.055], [0.663, 6.464, 20.978], [7.313, 1.281, 19.062], [9.345, 4.106, 17.534], [8.178, 4.796, 25.207], [7.848, 6.436, 20.982], [5.319, 3.047, 23.2], [2.93, 8.296, 25.208], [9.418, 9.005, 16.64], [4.122, 8.671, 14.048], [0.069, 3.044, 23.196], [9.324, 3.044, 24.784], [2.928, 4.796, 25.212], [4.194, 6.477, 15.8], [5.37, 4.795, 25.156], [9.326, 10.045, 24.787], [10.293, 2.584, 19.427], [9.323, 6.544, 24.784], [0.122, 1.297, 25.156], [5.92, 10.497, 18.16], [1.487, 4.796, 23.683], [2.6, 10.047, 23.397], [0.453, 9.979, 20.803], [5.322, 6.545, 23.2], [1.635, 4.616, 17.902], [9.526, 5.326, 21.148], [6.448, 5.094, 21.528], [8.18, 1.298, 25.211], [4.074, 10.046, 24.786], [6.737, 1.296, 23.686], [1.46, 8.292, 21.562], [9.274, 8.05, 18.503], [9.977, 2.409, 14.167], [4.13, 6.931, 20.203], [2.597, 3.047, 23.398], [2.601, 6.545, 23.397], [9.711, 2.53, 21.323], [5.37, 1.297, 25.158], [1.486, 1.295, 23.682], [6.067, 2.554, 20.226], [6.627, 1.279, 21.596], [7.849, 10.046, 23.403], [1.489, 8.296, 23.683], [4.82, 1.548, 18.921], [8.18, 8.293, 25.211], [0.121, 8.297, 25.155], [6.736, 4.796, 23.683], [9.233, 1.353, 17.336], [7.493, 9.91, 20.77], [3.828, 8.946, 19.925], [4.559, 8.868, 18.069], [6.94, 3.245, 17.504], [2.542, 2.155, 19.389], [1.419, 9.155, 16.413], [5.343, 6.625, 17.856], [1.559, 1.177, 17.477], [1.295, 6.079, 15.515], [9.867, 6.489, 17.034], [7.501, 9.317, 18.788], [6.236, 0.854, 16.351], [0.041, 9.799, 11.668], [8.712, 2.665, 18.405], [7.232, 4.719, 15.312], [2.092, 5.096, 21.466], [6.628, 2.555, 15.802], [-0.074, 9.926, 18.78], [0.0, 0.747, 15.215], [0.36, 10.532, 16.902], [0.802, 8.422, 13.779], [9.214, 4.359, 13.589], [7.963, 5.572, 13.958], [0.492, 7.162, 19.208], [8.001, 2.214, 14.644], [4.552, 7.029, 14.149], [7.095, 5.418, 12.286], [8.967, 6.953, 14.481], [2.362, 10.241, 19.96], [0.462, 4.956, 16.693]]}, "run_times": ["melt and quench of 2 cells with the learned potential PET-MAD, 64 runs (172 atoms): 2,232 to 5,396 s each on 4 vCPUs (AMD EPYC, Intel Xeon).", "r²SCAN relaxation, 128 runs (172 atoms): 120 to 1,000 s each on 16 vCPUs (AMD EPYC, Intel Xeon).", "HSE06 single point, 4 runs (172 atoms): 479 to 562 s each on 16 vCPUs (AMD EPYC)."]}